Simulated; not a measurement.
{"material": "amorphous SiO₂/largely crystalline HfO₂ with an oxide layer of 75% Sr and 25% Eu", "family": "dipole layers between amorphous silica and largely crystalline hafnia", "design": {"dopant": "Eu", "codopant": "Sr", "share": 75}, "added_cations_1e14_per_cm2": {"Eu": 1.81, "Sr": 5.44}, "method": "Learned potentials made this structure. NEP89 quenched the two films, and PET-MAD relaxed them, and then, with every mass set to 25 u, melted the middle of the stack at 5000 K, held it at 3200 K for 4.5 ps, cooled it to 1400 K in 9 ps and then to 100 K, and relaxed it. r²SCAN in VASP at 420 eV (PAW, Γ point, dipole correction) then relaxed it for up to 12 steps, towards 0.12 eV/Å. Atoms tagged 0 stayed where the potentials put them, and those tagged 2 moved as one body. A threshold shift is the vacuum step of a blank, which is the same stack with a layer of HfO₂, less this stack's. The learned potential is poor for open 4f shells, so it melted Y in place of Eu, and only the DFT relaxation tells the two apart. There Eu is trivalent, with its 4f electrons held in the core, so their levels are left out of the gap. Our DFT code has no PAW file of Eu, Gd or Yb with 4f in the core, so VASP calculated these cells. The undoped ones are our DFT code's.", "check_against_measurements": "This method missed its check: for six elements, differences between mean shifts were 0.32 V off, where 0.25 was allowed and predicting no change gives 0.44. That supports a large change's direction, and not its size. The other quantities are unchecked. No measured shift was compared for Eu. Measured with Sr alone, in other stacks: the most negative of five caps of unknown dose (Kirsch et al., Applied Physics Letters, 2008), whose shifts were 0.25 to 0.6 V in size (Sivasubramani et al., VLSI Symposium 2007).", "limits": "There is no silicon channel, gate metal or fixed charge, and the layer was put at the interface by hand. The potentials have no explicit long-range electrostatics. PET-MAD's energies favour large dipoles more than r²SCAN's do, so it probably exaggerates differences between layers. The slab's free faces can set its gap. The melt's height is fixed by an assumed volume for each oxide, which the added thickness mostly repeats.", "note": "This is one small glass. Its step scatters from glass to glass by 0.6 to 1.2 V, depending on the layer, so only the mean of many is a prediction. A state's shares are of its weight inside VASP's PAW spheres, and another division would give other shares.", "zero_of_the_shifts": "The blank only adds HfO₂ to HfO₂, which should shift nothing, yet its vacuum step lies 0.26 ± 0.05 V from that of the stack with no layer, for an unknown cause. So the zero of these shifts is unsure by about that much, and those from the blank were mostly more negative than the measured ones.", "threshold_shift_of_all_cells_V": {"mean": -1.008, "standard_error": 0.083, "cells": 128, "mean_from_the_stack_with_no_layer": -0.743}, "r2SCAN": {"vacuum_step_hafnia_less_silica_eV": 0.172, "slab_gap_eV": 3.525, "highest_filled_state_shares": {"O": 0.92, "Si": 0.0, "Hf": 0.08, "Sr": 0.0, "Eu": 0.0}, "lowest_empty_state_shares": {"O": 0.37, "Si": 0.13, "Hf": 0.04, "Sr": 0.09, "Eu": 0.37}, "threshold_shift_V": -2.558, "largest_force_left_eV_per_angstrom": 0.443, "dopants": {"Eu": {"effective_coordination_number": 5.31, "oxygen_bond_angstrom": 2.317, "share_of_its_oxygens_on_Si": 0.5, "share_of_its_oxygens_on_Hf": 0.58}, "Sr": {"effective_coordination_number": 4.59, "oxygen_bond_angstrom": 2.501, "share_of_its_oxygens_on_Si": 0.38, "share_of_its_oxygens_on_Hf": 0.67}}, "Si_O_Si_bridges": 41, "oxygens_on_one_Si": 14, "O_O_bonds": 0}, "structure_from_the_learned_potentials": {"cell_angstrom": [10.5, 10.5, 29.0], "elements": "O Si Si Si O O O Si O O O Si Si O Si O Si Si Si O Si O O Si O O O Si Si O O O O O Si O O Si O O Si O O O O Si O O Si O O O O Si O Si O O O Si Si O O Si O O O O O O O O Hf O O Hf O O O O Hf O O Hf Hf O Hf O O O Hf O Hf O O O O O Hf O Hf O O O Hf O O Hf O O Hf Hf O O Hf O O O O Hf Hf O O O O Hf O Hf O O Hf O O O Hf O O O Hf O Hf O O Hf Sr O O Sr O O Sr Sr Sr Sr O Eu O O Eu O O", "tags": "11100011111001000110111001011001110001011000001100101011000001110010000121212211121221122211111221212111221211112122221122111122221211222222112111111111111111111", "positions_angstrom": [[7.225, 2.191, 13.246], [3.903, 2.952, 11.009], [6.67, 7.033, 9.048], [1.159, 3.825, 5.89], [6.919, 7.622, 5.906], [6.469, 1.469, 6.127], [9.927, 4.527, 9.964], [6.991, 2.816, 11.807], [0.968, 9.98, 15.631], [7.422, 9.909, 10.684], [1.888, 10.08, 10.32], [8.874, 3.632, 6.216], [10.361, 4.846, 8.391], [1.753, 9.701, 13.233], [3.841, 4.795, 5.694], [1.033, 4.197, 7.477], [7.846, 0.888, 6.805], [8.187, 0.622, 9.933], [3.496, 10.394, 10.08], [4.77, 3.497, 5.295], [8.591, 5.356, 10.716], [9.836, 0.583, 10.141], [2.496, 7.31, 12.313], [8.081, 8.376, 6.79], [1.217, 0.791, 8.127], [7.861, 4.267, 11.743], [1.856, 8.238, 7.308], [10.255, 6.038, 14.438], [0.614, 10.404, 9.35], [8.982, 2.022, 6.509], [10.392, 9.069, 8.759], [5.42, 3.083, 11.585], [6.04, 7.675, 10.385], [6.576, 8.826, 12.795], [2.26, 1.358, 7.024], [3.602, 4.779, 7.293], [3.718, 9.927, 8.517], [1.95, 8.092, 13.553], [2.317, 4.683, 5.102], [7.717, 2.003, 10.613], [1.88, 0.277, 14.46], [7.567, 8.204, 8.349], [1.594, 2.268, 5.875], [10.159, 4.002, 5.264], [4.715, 6.122, 5.372], [6.066, 3.047, 6.178], [2.752, 3.446, 11.962], [3.705, 1.468, 10.384], [0.318, 7.854, 7.783], [0.245, 6.421, 8.557], [0.428, 4.875, 13.54], [8.157, 9.908, 6.248], [8.886, 9.997, 14.628], [4.162, 3.597, 8.235], [4.464, 10.463, 17.956], [6.112, 9.045, 11.264], [7.372, 3.883, 5.654], [3.384, 2.216, 7.836], [7.768, 0.681, 8.39], [3.17, 9.232, 7.141], [5.41, 7.195, 6.382], [3.901, 4.014, 9.748], [7.545, 5.75, 9.535], [9.834, 10.07, 15.977], [5.585, 6.609, 7.897], [2.811, 0.039, 6.248], [2.793, 7.982, 14.956], [9.612, 7.793, 6.662], [8.996, 4.578, 7.538], [4.389, 8.449, 6.45], [5.712, 3.369, 7.75], [9.476, 8.792, 16.893], [4.239, 10.482, 23.47], [2.494, 7.629, 17.782], [5.712, 10.483, 22.085], [3.084, 10.414, 19.777], [2.947, 8.739, 23.842], [8.232, 6.981, 21.89], [5.756, 5.484, 16.417], [7.04, 1.61, 20.044], [8.605, 2.97, 16.86], [8.235, 3.482, 21.892], [10.462, 5.904, 16.04], [4.239, 3.482, 23.472], [6.823, 5.235, 22.376], [4.331, 8.837, 19.918], [6.2, 5.299, 18.423], [5.706, 6.983, 22.083], [0.14, 1.732, 23.893], [0.14, 8.733, 23.895], [5.733, 1.545, 18.482], [7.217, 7.233, 17.999], [3.283, 3.295, 19.742], [7.007, 10.305, 18.068], [2.271, 5.228, 19.893], [2.986, 10.483, 21.884], [5.387, 8.731, 23.898], [1.82, 8.786, 20.288], [9.491, 3.482, 23.473], [5.032, 3.569, 18.668], [1.573, 5.236, 22.371], [9.905, 0.598, 19.455], [6.735, 2.168, 16.787], [6.911, 5.16, 20.265], [1.576, 1.734, 22.369], [0.455, 6.985, 22.08], [4.79, 6.655, 18.869], [6.826, 1.732, 22.378], [1.771, 1.743, 20.219], [4.506, 5.474, 14.056], [5.805, 8.599, 18.499], [9.043, 6.864, 17.28], [5.711, 3.483, 22.086], [2.757, 5.169, 16.191], [1.576, 8.735, 22.368], [0.46, 10.484, 22.079], [0.138, 5.234, 23.895], [5.385, 5.234, 23.898], [8.098, 4.787, 17.654], [0.711, 1.571, 18.4], [9.489, 6.983, 23.472], [8.237, 10.476, 21.892], [2.261, 3.04, 18.076], [7.009, 8.832, 20.228], [4.312, 1.546, 20.002], [8.12, 10.455, 19.792], [2.984, 3.485, 21.888], [9.494, 10.48, 23.472], [8.198, 5.235, 23.846], [8.2, 1.735, 23.847], [3.038, 9.29, 16.688], [2.944, 5.238, 23.842], [10.227, 6.414, 18.68], [4.91, 8.404, 16.515], [6.825, 8.733, 22.376], [2.98, 6.992, 21.886], [0.459, 3.485, 22.08], [2.948, 1.735, 23.841], [4.236, 6.984, 23.471], [5.388, 1.732, 23.898], [3.018, 7.229, 19.71], [8.646, 6.469, 14.353], [8.198, 8.732, 23.848], [4.167, 6.409, 15.692], [9.202, 4.717, 20.044], [9.734, 1.058, 16.714], [1.96, 0.013, 18.037], [6.344, 0.161, 15.087], [9.144, 6.626, 11.503], [1.308, 1.71, 14.128], [2.766, 3.688, 14.35], [1.539, 5.526, 11.37], [6.787, 4.737, 14.398], [9.795, 2.564, 13.268], [4.645, 9.728, 11.031], [8.723, 8.225, 13.089], [3.358, 0.268, 15.161], [8.869, 3.578, 15.119], [1.305, 5.108, 17.71], [10.202, 3.336, 18.131], [0.368, 7.525, 13.878]]}, "structure_after_r2SCAN": {"cell_angstrom": [10.5, 10.5, 29.0], "elements": "O Si Si Si O O O Si O O O Si Si O Si O Si Si Si O Si O O Si O O O Si Si O O O O O Si O O Si O O Si O O O O Si O O Si O O O O Si O Si O O O Si Si O O Si O O O O O O O O Hf O O Hf O O O O Hf O O Hf Hf O Hf O O O Hf O Hf O O O O O Hf O Hf O O O Hf O O Hf O O Hf Hf O O Hf O O O O Hf Hf O O O O Hf O Hf O O Hf O O O Hf O O O Hf O Hf O O Hf Sr O O Sr O O Sr Sr Sr Sr O Eu O O Eu O O", "tags": "11100011111001000110111001011001110001011000001100101011000001110010000121212211121221122211111221212111221211112122221122111122221211222222112111111111111111111", "positions_angstrom": [[7.427, 2.253, 13.201], [3.959, 2.884, 11.031], [6.682, 7.033, 9.039], [1.159, 3.825, 5.89], [6.919, 7.622, 5.906], [6.469, 1.469, 6.127], [9.924, 4.488, 9.94], [7.054, 2.856, 11.797], [1.066, 9.497, 15.95], [7.325, 9.95, 10.693], [1.884, 10.093, 10.341], [8.874, 3.632, 6.216], [10.361, 4.846, 8.391], [1.901, 9.182, 13.56], [3.841, 4.795, 5.694], [1.033, 4.197, 7.477], [7.846, 0.888, 6.805], [8.143, 0.632, 9.945], [3.513, 10.35, 10.097], [4.77, 3.497, 5.295], [8.611, 5.342, 10.697], [9.8, 0.562, 10.142], [2.578, 6.764, 12.671], [8.081, 8.376, 6.79], [1.217, 0.791, 8.127], [7.773, 4.343, 11.667], [1.856, 8.238, 7.308], [10.202, 5.605, 14.665], [0.6, 10.411, 9.362], [8.982, 2.022, 6.509], [10.392, 9.069, 8.759], [5.442, 3.007, 11.676], [6.037, 7.642, 10.375], [6.609, 8.639, 12.799], [2.26, 1.358, 7.024], [3.602, 4.779, 7.293], [3.718, 9.927, 8.517], [2.011, 7.559, 13.889], [2.317, 4.683, 5.102], [7.682, 2.04, 10.55], [2.048, -0.249, 14.787], [7.567, 8.204, 8.349], [1.594, 2.268, 5.875], [10.159, 4.002, 5.264], [4.715, 6.122, 5.372], [6.066, 3.047, 6.178], [2.763, 3.264, 11.992], [3.797, 1.409, 10.37], [0.318, 7.854, 7.783], [0.245, 6.421, 8.557], [0.257, 4.402, 13.746], [8.157, 9.908, 6.248], [9.086, 9.664, 14.794], [4.162, 3.597, 8.235], [4.46, 9.86, 18.308], [6.111, 8.986, 11.301], [7.372, 3.883, 5.654], [3.384, 2.216, 7.836], [7.768, 0.681, 8.39], [3.17, 9.232, 7.141], [5.41, 7.195, 6.382], [3.931, 3.947, 9.77], [7.627, 5.804, 9.492], [9.904, 9.597, 16.217], [5.585, 6.609, 7.897], [2.811, 0.039, 6.248], [2.773, 7.407, 15.337], [9.612, 7.793, 6.662], [8.996, 4.578, 7.538], [4.389, 8.449, 6.45], [5.712, 3.369, 7.75], [9.434, 8.27, 17.014], [4.254, 9.839, 23.807], [2.548, 6.979, 18.128], [5.726, 9.84, 22.422], [3.066, 9.797, 20.144], [2.962, 8.097, 24.179], [8.246, 6.339, 22.228], [5.683, 4.82, 16.802], [7.048, 0.96, 20.43], [8.598, 2.409, 17.275], [8.25, 2.84, 22.229], [10.39, 5.412, 16.268], [4.254, 2.84, 23.81], [6.838, 4.593, 22.714], [4.328, 8.229, 20.305], [6.227, 4.694, 18.765], [5.721, 6.341, 22.42], [0.155, 1.089, 24.23], [0.155, 8.091, 24.232], [5.723, 0.964, 18.929], [7.206, 6.655, 18.281], [3.262, 2.689, 20.095], [6.982, 9.681, 18.451], [2.274, 4.614, 20.213], [3.001, 9.841, 22.221], [5.402, 8.089, 24.235], [1.826, 8.142, 20.62], [9.506, 2.84, 23.81], [5.03, 2.978, 19.094], [1.588, 4.594, 22.708], [9.887, -0.023, 19.747], [6.753, 1.583, 17.257], [6.942, 4.548, 20.598], [1.591, 1.092, 22.707], [0.47, 6.343, 22.417], [4.835, 6.056, 19.269], [6.841, 1.09, 22.715], [1.764, 1.109, 20.555], [4.632, 5.098, 14.374], [5.808, 7.971, 18.923], [9.036, 6.346, 17.554], [5.726, 2.841, 22.423], [2.717, 4.568, 16.345], [1.59, 8.092, 22.706], [0.475, 9.842, 22.416], [0.153, 4.591, 24.233], [5.4, 4.591, 24.236], [8.12, 4.27, 17.954], [0.711, 0.995, 18.745], [9.504, 6.341, 23.81], [8.252, 9.834, 22.229], [2.257, 2.431, 18.424], [7.047, 8.177, 20.573], [4.29, 0.935, 20.376], [8.139, 9.822, 20.153], [2.999, 2.842, 22.226], [9.509, 9.838, 23.809], [8.212, 4.593, 24.183], [8.215, 1.092, 24.184], [2.975, 8.67, 17.081], [2.959, 4.596, 24.179], [10.241, 5.954, 18.934], [4.914, 7.814, 16.872], [6.84, 8.091, 22.713], [2.994, 6.35, 22.224], [0.474, 2.843, 22.417], [2.962, 1.093, 24.178], [4.251, 6.342, 23.808], [5.403, 1.09, 24.236], [3.048, 6.602, 20.082], [8.609, 6.078, 14.534], [8.212, 8.09, 24.186], [4.179, 5.844, 16.056], [9.273, 4.34, 20.466], [9.803, 0.538, 17.037], [1.938, -0.606, 18.402], [6.044, -0.66, 15.901], [9.284, 6.533, 11.54], [1.578, 1.225, 14.43], [2.908, 3.295, 14.365], [1.336, 5.224, 11.604], [6.872, 4.268, 14.733], [9.818, 1.916, 13.748], [4.605, 9.618, 11.067], [8.687, 7.904, 13.3], [3.498, -0.384, 15.547], [8.866, 2.986, 15.535], [1.32, 4.542, 17.951], [10.182, 2.76, 18.546], [0.392, 7.057, 14.131]]}, "run_times": ["melt and quench of 2 cells with the learned potential PET-MAD, 64 runs (161 atoms): 1,931 to 5,747 s each on 4 vCPUs (AMD EPYC, Intel Xeon).", "r²SCAN relaxation in VASP, 128 runs (161 atoms): 1,063 to 5,224 s each on 16 vCPUs (AMD EPYC, Intel Xeon).", "HSE06 single point in VASP, 4 runs (161 atoms): 1,303 to 2,457 s each on 16 vCPUs (AMD EPYC, Intel Xeon)."]}